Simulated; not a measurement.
{"formula": "Tl2Ra3O5Cl2", "space_group": "I4/mmm", "property": "band gap", "method": {"name": "HSE06, without phonons or spin–orbit coupling, but for the values that name the coupling", "program": "dft", "known_error": "In our tests HSE06 closed several narrow gaps, of up to 0.3 eV, and an optical one of 0.75 eV. A zero can also be false where the real crystal has a lower symmetry."}, "notes": ["The calculation keeps the crystal's symmetry, so it could miss a gap that needs orbitals or charges to order, or atoms to pair.", "The remaining notes are on the crystal's structure and ground state.", "Nearly all the compounds of Ra from which the hull is built are copies of like elements' compounds, so a missing competing phase is likelier than usual."], "structure": {"cell": {"a": 4.416, "c": 25.982}, "sites": [["Tl", "4e", 0, 0, 0.4166], ["Ra", "2a", 0, 0, 0], ["Ra", "4e", 0, 0, 0.1619], ["O", "2b", 0, 0, 0.5], ["O", "8g", 0, 0.5, 0.0942], ["Cl", "4e", 0, 0, 0.2938]], "relaxed_in": "r²SCAN", "starting_structure": "a calculated one, made by putting other elements into a structure from the Materials Project or the Crystallography Open Database, with its cell estimated from like compounds, by learned potentials and a fit to DFT's volumes"}, "values": {"band_gap_eV": 0.0, "band_gap_with_spin_orbit_eV": 0.0}, "ground_state": {"method": "r²SCAN", "program": "dft", "energy_above_hull_meV_per_atom": 0, "band_gap_eV": 0.0, "band_gap_with_spin_orbit_eV": 0.0, "magnetic_order": "none"}, "notes_on_the_results": {"notes": ["The valence and conduction bands overlap, by at least 0.14 eV.", "When HSE06 is made self-consistent with spin–orbit coupling, any gap is still under 0.05 eV."]}, "run_times": {"this_property": ["HSE06 single point with band energies (12 atoms, 72 k-points, bands at 1 k-point): 33 s on 32 vCPUs (Intel Xeon).", "HSE06+SOC single point with band energies (12 atoms, 72 k-points, bands at 1 k-point): 25 min on 32 vCPUs (Intel Xeon).", "Together these used 14 vCPU-hours."]}}